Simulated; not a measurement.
{"formula": "Na2ICl", "space_group": "R-3m", "property": "electric field gradients and quadrupole couplings", "method": {"name": "r²SCAN+rVV10", "program": "dft", "known_error": "In our tests on 74 crystals, 83 quadrupole couplings of various elements lay typically 10% from the measured ones, and within 25% four times in five, though small ones can be far off."}, "notes": ["The gradients are for atoms at rest. Vzz is the tensor's principal value of largest size. A coupling is the size of eQVzz/h, for the isotope's tabulated quadrupole moment Q (Stone, IAEA, INDC(NDS)-0833, 2021).", "Spin–orbit coupling is left out, which can move the gradients at and beside I. In our tests it moved some heavy elements' by next to nothing, and Bi's in Bi₂Se₃ by over half.", "The remaining notes are on the crystal's structure and ground state.", "The gap of a halide in r²SCAN+rVV10 is typically 25 to 35% too narrow, by our tests.", "With spin–orbit coupling a gap in r²SCAN+rVV10 is usually too narrow, so it needn't be nearer the real one than the gap without."], "structure": {"cell": {"a": 4.248, "c": 20.729}, "sites": [["Na", "6c", 0, 0, 0.2393], ["I", "3a", 0, 0, 0], ["Cl", "3b", 0, 0, 0.5]], "relaxed_in": "r²SCAN+rVV10", "starting_structure": "a calculated one from the Alexandria database"}, "values": {"sites": {"Na": {"Vzz_1e21_V_per_m2": 0.065, "asymmetry": 0.0, "isotope": "23Na", "quadrupole_coupling_size_MHz": 0.163, "highest_NQR_line_MHz": 0.082}, "I": {"Vzz_1e21_V_per_m2": 9.39, "asymmetry": 0.0, "isotope": "127I", "quadrupole_coupling_size_MHz": 156, "highest_NQR_line_MHz": 46.9}, "Cl": {"Vzz_1e21_V_per_m2": -2.48, "asymmetry": 0.0, "Vzz_axis": "along c", "isotope": "35Cl", "quadrupole_coupling_size_MHz": 4.9, "highest_NQR_line_MHz": 2.45}}}, "ground_state": {"method": "r²SCAN+rVV10", "program": "dft", "energy_above_hull_meV_per_atom": 36, "magnetic_order": "none"}, "notes_on_the_results": {"notes": ["By Löwdin's projections, Cl's p orbital along the axis of Vzz holds 1.94 electrons, and the two across it 1.92 each on average. These counts move charge from anions to cations, so they compare only between sites with like neighbours, and to about 0.03 electron. In our tests an imbalance of under 0.2 electron followed the gradient poorly."]}, "run_times": {"this_property": ["r²SCAN+rVV10 single point with electric field gradients (4 atoms, 392 k-points): 8 s on 4 vCPUs (Intel Xeon).", "r²SCAN+rVV10 single point (4 atoms, 392 k-points): 11 s on 4 vCPUs (Intel Xeon).", "Together these used 76 vCPU-seconds."]}}